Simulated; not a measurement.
{"formula": "HgTe", "space_group": "P3_221", "property": "self-trapping of a carrier as a small polaron", "of": {"carrier": "hole"}, "method": {"name": "r²SCAN+rVV10 supercell at one k-point, searched from several distortions in PBEsol, with the carrier's self-interaction avoided by taking its energy from an orbital of the distorted, neutral cell and its forces from a run with a twentieth of it", "program": "VASP 6.6.1, with our DFT code for the permittivities", "known_error": "In 34 cases in oxides and halides, of which only three were free holes, it agreed with measurement on whether a carrier traps itself."}, "notes": ["The values leave out spin–orbit coupling.", "The remaining notes are on the crystal's structure and ground state.", "Without spin–orbit coupling, a narrow gap in r²SCAN+rVV10 of a compound of Sb, Te, Hg or Tl can be too wide as well as too narrow."], "values": {"trapping_energy_eV": 0.0}, "structure": {"cell": {"a": 4.558, "c": 10.284}, "sites": [["Hg", "3a", 0.3374, 0, "2/3"], ["Te", "3b", 0.4695, 0, "1/6"]], "relaxed_in": "r²SCAN+rVV10", "starting_structure": "a calculated one from the Materials Project"}, "ground_state": {"method": "r²SCAN+rVV10", "program": "our DFT code", "energy_above_hull_meV_per_atom": 9, "magnetic_order": "none"}, "notes_on_the_results": {"notes": ["The supercell has 54 atoms, and its images lie 13.0 Å apart. In that cell, at one mean-value k-point, away from Γ, VASP relaxed four starting distortions with PBEsol, in which none bound the hole, and then the likeliest of them with r²SCAN+rVV10. In r²SCAN+rVV10, at that k-point, the undistorted cell's highest filled orbital is 79% on Te and 21% on Hg, counting only what lies within spheres about the atoms.", "No self-trapped hole was found. From the likeliest starting structure it spread too far to count as localised in both functionals, even when the forces that it exerts on the atoms were artificially increased. So the trapping energy is given as 0. A large polaron, wider than the cell, isn't ruled out.", "A starting distortion around a single atom was calculated for Te and Hg. The valence-band top is mixed with Hg's 5d levels, which r²SCAN+rVV10 puts too high. That favours a free hole, so a hole that would trap itself may have been missed.", "The remaining notes are on the crystal's structure and ground state.", "The crystal lies 9 meV per atom above another structure of this formula, a measured one (COD 1537778) in space group F-43m."]}, "run_times": {"this_property": ["Our DFT code, r²SCAN single point, 2 runs (6 atoms): 9 s (75 k-points) and 18 s (243 k-points) on 4 vCPUs (Intel Xeon Platinum 8488C).", "Our DFT code, r²SCAN single point with band energies, 2 runs (6 atoms, 144 k-points): 12 s (bands at 18 k-points) and 29 s (bands at 113 k-points) on 4 vCPUs.", "Our DFT code, r²SCAN DFPT Γ-point phonons, permittivity and Born charges with their ground state (6 atoms, 144 k-points, 576-point k-mesh for the density and further k-points of its own for the field's response): 76 s on 16 vCPUs (AMD EPYC)."]}}